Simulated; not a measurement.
{"property": "core-level binding energies and their shifts (XPS)", "surface": "hydroxylated monoclinic ZrO₂(-111), with 4.5 bridging OH per nm²", "species": "What this step leaves on the surface.", "step": "First ligand exchange, on hydroxylated monoclinic ZrO₂(-111), with 4.5 bridging OH per nm²: SiH₂(NEt₂)₂ binds at O–H and loses NEt₂ as HNEt₂", "equation": "O–H* + SiH₂(NEt₂)₂ → O–SiH₂(NEt₂)* + HNEt₂", "notation": "A star marks what is bound to the surface. NEt₂ is diethylamido.", "molecules": ["SiH₂(NEt₂)₂, bis(diethylamino)silane (BDEAS)", "HNEt₂, diethylamine"], "structure_from": "r²SCAN+rVV10 in our DFT code relaxed it, after a search with a learned potential. In that functional the step's energy is -1.41 eV, where a negative one is downhill. That doesn't show that the step occurs, and the product may have lower forms.", "series": ["Core levels after a step on several surfaces: SiH₂(NEt₂)₂ binds at X–H and loses NEt₂ as HNEt₂, changing the surface", "Core levels after a step on hydroxylated monoclinic ZrO₂(-111), with 4.5 bridging OH per nm²: SiH₂L₂ binds at O–H and loses L as HL, changing the ligand L"], "slab": "The slab was cut from the bulk crystal, with 3 trilayers, of which the lowest is held. Water was split on it, at places that were sought with the learned potential PET-MAD and ranked in r²SCAN+rVV10. Its back has the same ending, which is held too. Here its cell has 78 O, 36 Zr, 23 H, Si, 4 C and N in all, on 1.33 nm², which makes 0.75 of the added species per nm². Every OH bridges two Zr, whereas half of those on the like face of HfO₂ are terminal, so the two differ in their sites as well as their cation.", "definition": "A binding energy is the energy that takes one electron out of that atom's core shell, with the other electrons relaxed and the nuclei held, as in the main line of an X-ray photoelectron spectrum (XPS). It counts from the clean face's vacuum level, with the substrate's own lines held where they are on the clean face, as spectra are aligned in practice. A measured spectrum counts from the sample's Fermi level, and so lies several eV lower, so it's the distances between the lines here, the substrate's included, that compare with one. A shift is this line less the other, so that a positive one is a higher binding energy. Its initial-state part is the change in the depth of the shell's Kohn–Sham level without a hole, and its final-state part is the rest, which is negative where the hole is better screened. Satellites, multiplets and vibrations are left out.", "method": "Plane-wave PAW DFT in VASP 6.6.1, in r²SCAN, HSE06 and PBEsol, all on that one structure, with a cutoff of 450 eV, real-space projectors, Gaussian smearing of 0.05 eV, the Γ point, and the Coulomb kernel cut off across the vacuum. The PAW files are O, Zr_sv, H, Si_GW, C and N_GW. Each energy is the difference of two self-consistent total energies, with and without the hole (ΔSCF). The hole is spherical and has no spin, and the rest of the core is frozen. The runs have no spin. The electron leaves the slab. Our own classical correction turns the thin slab, with a hole in every cell, into a thick solid with one hole. It treats the hole as a charge in a layered dielectric (after Komsa and Pasquarello, Phys. Rev. Lett. 110, 095505, 2013), whose permittivity is the slab's own answer to a field in r²SCAN. With a hole the bands' fillings are held, with few or no empty bands, so VASP's warnings of too few bands and of their order are expected. The energy is minimised until a step gains under 3 meV, or for at most 16 steps (twice, if those still gain over 30), in PBEsol from the ground state's orbitals, and then in each other functional from the last one's. That aims at the state which grows out of the ground state, though where the hole pulls an empty level down, electrons can drift into it. Charges are Bader's, from critic2, and count the hole's own. They're only a rough guide to a shift, since a hole makes its atom's basin swell, and the border between two atoms of one element moves easily. So a species' gain of Bader electrons overstates what the hole draws from the slab, most of all where its atom is bonded to the surface. A bond here is a distance within about 0.4 Å of the sum of two covalent radii. For H that is 0.3 Å, so a line's fragment may be named without an H that bridges to the surface.", "scale": "The calculation gives only differences, so each functional is made to match one measured line of each element, which no shift depends on: Si 2p3/2 at 107.1 eV in SiH4 gas (our estimate from the 107.3 eV that Ozaki et al., 2016 give for Si 2p, which we take for the doublet's centre); N 1s at 405.52 eV in NH3 gas (as given by Jana and Herbert, 2023); C 1s at 290.84 eV in CH4 gas (as given by Wang and Chong, 2025); Zr 3d5/2 at 178.8 eV from the Fermi level in zirconium (as given by the X-Ray Data Booklet), with HSE06 made to match r²SCAN on ZrCl4 gas instead; O 1s at 539.9 eV in H2O gas (as given by Ozaki et al., 2016). ", "known_errors": "Our lab check was on OH, water and small molecules on oxides, half of them on TiO₂. r²SCAN missed 14 measured shifts between two lines of one element in one sample by 0.30 eV on average, or 11% of their mean size (HSE06 by 0.31 eV and PBEsol by 0.29 eV), and by 1.1 at most, and had the right sign in 14 of the 14 of 0.2 eV or more. It missed 4 distances between lines of unlike elements by 0.34 eV on average, or 0.16% (HSE06 by 0.26 eV and PBEsol by 0.53 eV), and by 0.5 at most. That met our own marks. It had no case like this one, with such a species on this sort of substrate, so these values' errors may be larger. A transition metal's own line in a compound is less sure: r²SCAN missed 6 measured shifts of Ti, Cr, Fe and Co between gases by 0.45 eV on average, or 18% (HSE06 by 0.30 eV). The scale of Zr is set in a metallic crystal, and carries over to other materials less well. On such scales r²SCAN's binding energies of gases were off from measurements by -0.1 to +0.1 eV for Sn, -1.2 to -0.3 eV for Ti, -1.1 to -0.3 eV for Cr, +0.3 to +0.4 eV for Fe and +0.2 to +0.9 eV for Co (at most 0.3%), and no other element was tested. A distance between such a line and another element's has that error too, and shifts between like compounds should be surer. On the molecules by which we chose the PAW files, r²SCAN's shifts differed on average from those of all-electron PySCF, whose whole core relaxes, by 0.18 eV for Si (7%; 6 molecules; 0.11 eV in the final-state part alone), 0.04 eV for N (1%; 8 molecules; 0.02 eV in the final-state part alone), 0.05 eV for C (1%; 10 molecules; 0.03 eV in the final-state part alone), 0.05 eV for Zr (2%; 4 molecules; 0.05 eV in the final-state part alone) and 0.03 eV for O (2%; 8 molecules; 0.05 eV in the final-state part alone). In tests on a few insulators and semiconductors, a line moved by 0.03 eV on average and 0.16 at most with the holes twice as far apart, at the same coverage (21 holes, in PBEsol); by 0.03 eV on average and 0.10 at most with a thicker slab (9 holes, in PBEsol); by 0.01 eV on average and 0.08 at most with a finer k-mesh (15 holes, in PBEsol); by 0.03 eV on average and 0.13 at most with a cutoff of 600 eV and exact projectors (9 holes, in r²SCAN). Between our thin slabs of one compound, the distance of the substrate's own lines from each other varies by up to about 0.4 eV (0.7 in SrTiO₃). No shift of a surface species from a free molecule was checked against measurements, and such a one also has the error of the face's vacuum level. The lines are for this coverage, and include the field of the species in the other cells. In three PBEsol tests outside metals, a quarter of the coverage moved a line by 0.14 to 0.37 eV, or 14 to 27% of the species' change to the vacuum level. A line also depends on its structure: bonds 0.02 Å shorter moved one molecule's Hf 4f by 0.22 eV.", "substrate": {"about": "Its own lines are of a hole on one atom near the clean slab's middle, which is only 5 Å under its outermost atoms, moved by their initial-state shifts to the mean of that element's atoms there.", "binding_energy_eV": {"Zr 3d5/2": {"r²SCAN": 186.1, "HSE06": 186.12, "PBEsol": 185.78}, "O 1s": {"r²SCAN": 534.66, "HSE06": 534.63, "PBEsol": 534.83}}, "standard_deviation_of_those_atoms'_levels_in_r²SCAN_eV": {"Zr": 0.05, "O": 0.22}, "electronic_permittivity_in_the_slab's_middle_in_r²SCAN": 4.9, "change_of_the_vacuum_level_from_the_clean_face's_in_r²SCAN_eV": -0.38}, "lines": [{"line": "Si 2p3/2", "atom": "Si1", "which_is": "Si in C4H12NSi, bonded to 2 H and N, and to O of the surface", "atoms_like_it_with_itself": 1, "bond_lengths_ang": {"H": [1.49, 1.49], "N": [1.76], "surface O": [1.62]}, "height_over_the_clean_face's_outermost_heavy_atom_ang": 1.0, "binding_energy_eV": {"r²SCAN": 106.11, "HSE06": 106.17, "PBEsol": 106.01}, "shifts": [{"from": "free SiH2(NEt2)2's Si bonded to 2 H and 2 N", "eV": {"r²SCAN": -0.01, "HSE06": 0.01, "PBEsol": -0.06}, "initial-state_part_in_r²SCAN_eV": 1.04, "final-state_part_in_r²SCAN_eV": -1.05}], "in_r²SCAN": {"bader_charge_without_and_with_the_hole_e": [2.88, 2.46], "species'_gain_of_bader_electrons_with_the_hole": 0.3, "correction_for_the_hole's_images_already_included_eV": 2.62}}, {"line": "N 1s", "atom": "N2", "which_is": "N in C4H12NSi, bonded to 2 C and Si, and to Zr of the surface", "atoms_like_it_with_itself": 1, "bond_lengths_ang": {"C": [1.48, 1.48], "Si": [1.76], "surface Zr": [2.75]}, "height_over_the_clean_face's_outermost_heavy_atom_ang": 1.4, "binding_energy_eV": {"r²SCAN": 403.54, "HSE06": 403.61, "PBEsol": 403.67}, "shifts": [{"from": "free SiH2(NEt2)2's N bonded to 2 C and Si", "eV": {"r²SCAN": 0.0, "HSE06": 0.04, "PBEsol": -0.04}, "initial-state_part_in_r²SCAN_eV": 1.21, "final-state_part_in_r²SCAN_eV": -1.21}], "in_r²SCAN": {"bader_charge_without_and_with_the_hole_e": [-1.52, -1.32], "species'_gain_of_bader_electrons_with_the_hole": 0.17, "correction_for_the_hole's_images_already_included_eV": 2.71}}, {"line": "C 1s", "atom": "C3", "which_is": "C in C4H12NSi, bonded to 2 H, N and C", "atoms_like_it_with_itself": 2, "bond_lengths_ang": {"H": [1.09, 1.1], "N": [1.48], "C": [1.52]}, "height_over_the_clean_face's_outermost_heavy_atom_ang": 2.4, "binding_energy_eV": {"r²SCAN": 290.69, "HSE06": 290.74, "PBEsol": 290.68}, "shifts": [{"from": "free SiH2(NEt2)2's C bonded to 2 H, N and C", "eV": {"r²SCAN": -0.47, "HSE06": -0.46, "PBEsol": -0.5}, "initial-state_part_in_r²SCAN_eV": 0.54, "final-state_part_in_r²SCAN_eV": -1.01}], "in_r²SCAN": {"bader_charge_without_and_with_the_hole_e": [0.37, -0.76], "species'_gain_of_bader_electrons_with_the_hole": 0.12, "correction_for_the_hole's_images_already_included_eV": 2.83}}, {"line": "C 1s", "atom": "C4", "which_is": "C in C4H12NSi, bonded to 3 H and C", "atoms_like_it_with_itself": 2, "bond_lengths_ang": {"H": [1.09, 1.09, 1.09], "C": [1.52]}, "height_over_the_clean_face's_outermost_heavy_atom_ang": 2.2, "binding_energy_eV": {"r²SCAN": 289.62, "HSE06": 289.64, "PBEsol": 289.59}, "shifts": [{"from": "free SiH2(NEt2)2's C bonded to 3 H and C", "eV": {"r²SCAN": -0.58, "HSE06": -0.57, "PBEsol": -0.64}, "initial-state_part_in_r²SCAN_eV": 0.36, "final-state_part_in_r²SCAN_eV": -0.94}], "in_r²SCAN": {"bader_charge_without_and_with_the_hole_e": [0.02, -1.11], "species'_gain_of_bader_electrons_with_the_hole": 0.1, "range_of_the_like_atoms'_initial-state_shifts_from_this_one_eV": [0.0, 0.25], "correction_for_the_hole's_images_already_included_eV": 2.8}}, {"line": "Zr 3d5/2", "atom": "Zr5", "which_is": "surface Zr bonded to 7 O, and to N of the species", "atoms_like_it_with_itself": 1, "bond_lengths_ang": {"O": "2.12 to 2.41", "species N": [2.75]}, "height_over_the_clean_face's_outermost_heavy_atom_ang": -1.2, "binding_energy_eV": {"r²SCAN": 186.5, "HSE06": 186.56, "PBEsol": 186.14}, "shifts": [{"from": "the substrate's own line", "eV": {"r²SCAN": 0.39, "HSE06": 0.44, "PBEsol": 0.35}, "initial-state_part_in_r²SCAN_eV": 0.48, "final-state_part_in_r²SCAN_eV": -0.09}], "in_r²SCAN": {"bader_charge_without_and_with_the_hole_e": [2.67, 2.67], "correction_for_the_hole's_images_already_included_eV": 2.35}}, {"line": "O 1s", "atom": "O6", "which_is": "surface O bonded to 2 Zr, and to Si of the species", "atoms_like_it_with_itself": 1, "bond_lengths_ang": {"Zr": [2.15, 2.32], "species Si": [1.62]}, "height_over_the_clean_face's_outermost_heavy_atom_ang": -0.3, "binding_energy_eV": {"r²SCAN": 535.62, "HSE06": 535.6, "PBEsol": 535.7}, "shifts": [{"from": "the substrate's own line", "eV": {"r²SCAN": 0.96, "HSE06": 0.97, "PBEsol": 0.87}, "initial-state_part_in_r²SCAN_eV": 0.3, "final-state_part_in_r²SCAN_eV": 0.66}], "in_r²SCAN": {"bader_charge_without_and_with_the_hole_e": [-1.52, -0.89], "correction_for_the_hole's_images_already_included_eV": 2.45}}], "agreement_of_the_functionals": {"shifts_whose_sign_they_agree_on": 4, "shifts_whose_sign_they_disagree_on": 0, "other_shifts_within_0.1_eV_of_zero_in_one_or_more": 2, "their_mean_span": "0.07 eV, or 18% of the shifts' mean size"}, "clean_face's_top_atoms'_binding_energies_in_r²SCAN_eV": ["O bonded to H and 2 Zr, 0.0 Å deep: 535.68", "O bonded to H and 2 Zr, 0.3 Å deep: 536.22", "Zr bonded to 7 O, 1.2 Å deep: 186.55", "O bonded to 3 Zr, 1.2 Å deep: 534.07", "Zr bonded to 6 O, 1.7 Å deep: 185.88", "O bonded to 4 Zr, 2.6 Å deep: 534.58", "Zr bonded to 7 O, 2.0 Å deep: 186.24", "O bonded to 3 Zr, 1.8 Å deep: 534.34", "O bonded to 3 Zr, 2.8 Å deep: 534.17"], "structure": {"about": "In Å, with z along the outward normal. The atoms with lines are numbered, and the rest of the species and the slab's nearest atoms follow.", "cell_ang": [[11.97, 0.0, 0.0], [-4.981, 11.115, 0.0], [0.0, 0.0, 24.0]], "atoms": ["Si1 0.00 0.00 0.00", "N2 -1.56 0.69 0.42", "C3 -2.38 -0.06 1.40", "C4 -2.43 -1.56 1.16", "Zr5 -2.25 0.17 -2.19", "O6 -0.37 -0.87 -1.31", "H 0.56 -0.85 1.08", "H 0.98 1.09 -0.25", "C -1.59 2.14 0.73", "C -0.91 2.54 2.03", "H -1.45 -2.03 1.27", "H -2.83 -1.78 0.17", "H -3.09 -2.01 1.90", "H -3.40 0.34 1.35", "H -2.01 0.12 2.42", "H -1.08 2.65 -0.10", "H -2.63 2.46 0.72", "H -1.40 2.12 2.91", "H 0.14 2.22 2.04", "H -0.92 3.63 2.13", "O -1.12 -0.58 -3.82", "Zr 0.64 -1.62 -3.05", "O -3.85 0.28 -3.63", "O -3.23 2.10 -1.92", "O -3.04 -1.87 -2.18", "O -0.73 1.79 -2.28", "O -4.32 -0.22 -1.02", "H -4.81 0.53 -0.67", "O 2.13 3.48 -1.01", "H 0.99 -3.19 -0.63", "Zr 1.23 2.40 -2.71", "O -0.62 -3.22 -2.81", "Zr -1.95 3.58 -2.68", "O 2.44 -1.63 -1.94", "O 1.56 0.37 -3.37", "O 3.30 1.84 -2.25", "H 1.68 4.24 -0.63", "Zr -5.11 -1.30 -2.73", "O 0.05 4.20 -2.74", "Zr -5.02 2.10 -3.03", "Zr -2.61 -3.82 -2.67", "H -5.64 3.52 -0.78", "O 1.44 -3.95 -1.02"]}, "run_times": ["the ground state of a slab in VASP, in PBEsol and then r²SCAN and then HSE06, with its answer to a field (143 atoms): 3,483 s on 16 vCPUs (AMD EPYC).", "a core hole of a slab in VASP, in PBEsol and then r²SCAN and then HSE06, 6 runs (143 atoms): 1,957 to 3,285 s each on 16 vCPUs (AMD EPYC, Intel Xeon)."]}